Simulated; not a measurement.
{"formula": "Rb2Bi2NpS6", "space_group": "C2/m", "property": "Mössbauer parameters", "of": {"nucleus": "237Np"}, "method": {"name": "r²SCAN+rVV10", "program": "dft", "known_error": "In our tests its isomer shifts missed 6 measured ones by 6 mm/s on average, of a range of 92."}, "notes": ["The parameters are for atoms at rest. They are calculated with harder PAW data than usual. Velocities are for the γ ray of 59.54 keV. The coupling is eQVzz, for the ground level's tabulated quadrupole moment Q of +3886 mb (Stone, IAEA, INDC(NDS)-0833, 2021).", "The isomer shift is against NpAl₂, from the density at the nucleus by a straight line that is fitted to the measured shifts of 6 sites. So few sites, of which only one is in a metal, make the known error itself unsure. The one of Np(VI) was missed by 16 mm/s when it was left out of the fit. We haven't compared this nucleus's calculated couplings with measured ones.", "Spin–orbit coupling is left out, which can move the gradients at and beside Bi and Np. In our tests it moved some heavy elements' by next to nothing, and Bi's in Bi₂Se₃ by over half.", "The gradients are those of the magnetic state, whose order, uneven filling of the orbitals or slight distortion can give a site a gradient or an asymmetry that the structure's symmetry forbids.", "The remaining notes are on the crystal's structure and ground state.", "A partly filled 5f shell has several states in r²SCAN, and a calculation can end in one that is up to 0.1 eV per atom above the lowest, with another gap and another ranking of the magnetic orders.", "The ground state's moments on neptunium are the spins alone, without the orbital moments that spin–orbit coupling brings. The real moments on neptunium, and their order, may be quite different, or they may vanish.", "r²SCAN puts the filled 5f levels of neptunium too high and the empty ones too low, so the real gap may be much wider than r²SCAN's.", "With spin–orbit coupling a gap in r²SCAN+rVV10 is usually too narrow, so it needn't be nearer the real one than the gap without.", "r²SCAN+rVV10 can choose the wrong magnetic order, or give one to a crystal that really has none."], "values": {"sites": {"Np": {"isomer_shift_mm_per_s": -5, "quadrupole_coupling_mm_per_s": null}}}, "structure": {"cell": {"a": 7.05, "b": 12.177, "c": 8.133, "beta": 107.47}, "sites": [["Rb", "4g", 0, 0.1713, 0], ["Bi", "4h", 0, 0.3326, 0.5], ["Np", "2c", 0, 0, 0.5], ["S", "4i", 0.2505, 0, 0.3059], ["S", "8j", 0.2274, 0.1611, 0.6943]], "relaxed_in": "r²SCAN+rVV10", "starting_structure": "a calculated one from the Alexandria database"}, "ground_state": {"method": "r²SCAN+rVV10", "program": "dft", "energy_above_hull_meV_per_atom": 0, "magnetic_order": "antiferromagnetic"}, "notes_on_the_results": {"notes": ["At Np the calculation gives a quadrupole coupling eQVzz of +25.39 mm/s, from Vzz = +13.0 at 63° to its shortest bond (to S) and η = 0.23, with Vzz in 10²¹ V/m².", "No quadrupole coupling is given as a value, since the f shell may be partly filled, and this calculation can't be relied on for which of its orbitals are filled.", "No hyperfine field is given, since at Np it usually comes mostly from the 5f electrons' orbital moment, which needs spin–orbit coupling."]}, "run_times": {"this_property": ["r²SCAN+rVV10 single point with electric field gradients (22 atoms, 72 k-points, spin-polarised, 800 eV cutoff): 22 min on 32 vCPUs (Intel Xeon)."]}}